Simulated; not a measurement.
{"formula": "K2LiInBr6", "space_group": "P2_1/c", "property": "electric field gradients and quadrupole couplings", "method": {"name": "r²SCAN+rVV10", "program": "dft", "known_error": "In our tests on 74 crystals, 83 quadrupole couplings of various elements lay typically 10% from the measured ones, and within 25% four times in five, though small ones can be far off."}, "notes": ["The gradients are for atoms at rest. Vzz is the tensor's principal value of largest size. A coupling is the size of eQVzz/h, for the isotope's tabulated quadrupole moment Q (Stone, IAEA, INDC(NDS)-0833, 2021). A site's number counts its element's sites in the structure's order.", "Spin–orbit coupling is left out, which can move the gradients at and beside In. In our tests it moved some heavy elements' by next to nothing, and Bi's in Bi₂Se₃ by over half.", "The remaining notes are on the crystal's structure and ground state.", "The gap of a halide in r²SCAN+rVV10 is typically 25 to 35% too narrow, by our tests."], "structure": {"cell": {"a": 7.286, "b": 7.606, "c": 12.747, "beta": 124.62}, "sites": [["K", "4e", 0.2244, 0.0765, 0.7498], ["Li", "2a", 0, 0, 0], ["In", "2d", 0.5, 0, 0.5], ["Br", "4e", 0.1547, 0.1945, 0.4563], ["Br", "4e", 0.2677, 0.7015, 0.4597], ["Br", "4e", 0.3383, 0.0083, 0.2515]], "relaxed_in": "r²SCAN+rVV10", "starting_structure": "a calculated one from the Alexandria database"}, "values": {"sites": {"K": {"Vzz_1e21_V_per_m2": -0.56, "asymmetry": 0.48, "isotope": "39K", "quadrupole_coupling_size_MHz": 0.816, "highest_NQR_line_MHz": 0.423}, "Li": {"Vzz_1e21_V_per_m2": 0.013, "asymmetry": 0.71, "isotope": "7Li", "quadrupole_coupling_size_MHz": 0.012, "highest_NQR_line_MHz": 0.007}, "In": {"Vzz_1e21_V_per_m2": 1.04, "asymmetry": 0.25, "isotope": "115In", "quadrupole_coupling_size_MHz": 19.4, "highest_NQR_line_MHz": 3.22}, "Br1": {"Vzz_1e21_V_per_m2": 25.9, "asymmetry": 0.0, "Vzz_axis": "towards a neighbouring In", "isotope": "79Br", "quadrupole_coupling_size_MHz": 193, "highest_NQR_line_MHz": 96.7}, "Br2": {"Vzz_1e21_V_per_m2": 26.0, "asymmetry": 0.05, "Vzz_axis": "towards a neighbouring In", "isotope": "79Br", "quadrupole_coupling_size_MHz": 194, "highest_NQR_line_MHz": 97.0}, "Br3": {"Vzz_1e21_V_per_m2": 26.8, "asymmetry": 0.14, "Vzz_axis": "towards a neighbouring In", "isotope": "79Br", "quadrupole_coupling_size_MHz": 200, "highest_NQR_line_MHz": 100}}}, "ground_state": {"method": "r²SCAN+rVV10", "program": "dft", "energy_above_hull_meV_per_atom": 0, "magnetic_order": "none"}, "notes_on_the_results": {"notes": ["By Löwdin's projections, Br1's p orbital along the axis of Vzz holds 1.68 electrons, and the two across it 1.93 each on average; Br2's p orbital along the axis of Vzz holds 1.69 electrons, and the two across it 1.93 each on average; Br3's p orbital along the axis of Vzz holds 1.68 electrons, and the two across it 1.93 each on average. These counts move charge from anions to cations, so they compare only between sites with like neighbours, and to about 0.03 electron. In our tests such counts followed large changes of a gradient, but not always those of about 10%."]}, "run_times": {"this_property": ["r²SCAN+rVV10 single point with electric field gradients (20 atoms, 72 k-points): 24 s on 16 vCPUs (Intel Xeon).", "r²SCAN+rVV10 single point (20 atoms, 72 k-points): 23 s on 16 vCPUs (Intel Xeon).", "Together these used 13 vCPU-minutes."]}}